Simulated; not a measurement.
{"formula": "La4Sn2Sb", "space_group": "I-42d", "property": "electric field gradients and quadrupole couplings", "method": {"name": "r²SCAN", "program": "dft", "known_error": "In our tests on 74 crystals, none a known magnet or with a U, 83 quadrupole couplings lay typically 10% from the measured ones, but small ones can be far off, and in four salts with nearly degenerate d orbitals Fe's Mössbauer splittings were mostly 1.6 to 3 times too large."}, "notes": ["The gradients are for atoms at rest. Vzz is the tensor's principal value of largest size. A coupling is the size of eQVzz/h, for the isotope's tabulated quadrupole moment Q (Stone, IAEA, INDC(NDS)-0833, 2021).", "Spin–orbit coupling is left out, which can move the gradients at and beside Sn and Sb. In our tests it moved some heavy elements' by next to nothing, and Bi's in Bi₂Se₃ by over half.", "The gradients are those of the magnetic state, whose order, uneven filling of the orbitals or slight distortion can give a site a gradient or an asymmetry that the structure's symmetry forbids. Where it makes a site's atoms differ, the largest is given. An NQR line leaves out the hyperfine field of that order, which would split it."], "caution": "Some of these results are doubtful; see the notes after them.", "values": {"sites": {"La": {"Vzz_1e21_V_per_m2": -5.29, "asymmetry": 0.36, "isotope": "139La", "quadrupole_coupling_size_MHz": 26.4, "highest_NQR_line_MHz": 5.58}, "Sn": {"Vzz_1e21_V_per_m2": 4.78, "asymmetry": 0.31}, "Sb": {"Vzz_1e21_V_per_m2": 8.24, "asymmetry": 0.0, "Vzz_axis": "along c", "isotope": "121Sb", "quadrupole_coupling_size_MHz": 108, "highest_NQR_line_MHz": 32.5}}}, "structure": {"cell": {"a": 9.813, "c": 9.794}, "sites": [["La", "16e", 0.0708, 0.1807, 0.3061], ["Sn", "8d", 0.3741, 0.25, 0.125], ["Sb", "4a", 0, 0, 0]], "relaxed_in": "r²SCAN", "starting_structure": "a calculated one, made by putting other elements into a structure from the Materials Project or the Crystallography Open Database and relaxing it with the learned potential PET-OMat"}, "ground_state": {"method": "r²SCAN", "program": "dft", "energy_above_hull_meV_per_atom": 2, "magnetic_order": "ferromagnetic", "kind_of_order_is_decided_in_this_method": false}, "notes_on_the_results": {"notes": ["By Löwdin's projections, Sb's p orbital along the axis of Vzz holds 1.26 electrons, and the two across it 1.28 each on average. These counts move charge from anions to cations, so they compare only between sites with like neighbours, and to about 0.03 electron. In our tests an imbalance of under 0.2 electron followed the gradient poorly.", "At La and Sn, a coarser mesh of k-points may change the gradient by up to a quarter, or by 0.04 × 10²¹ V/m² where it is small.", "The remaining notes are on the crystal's structure and ground state.", "The magnetic order is undecided, since the lowest states are too close to rank with confidence. DFT often gives a metal weak moments that the real one lacks, so this one's may not be real."]}, "run_times": {"this_property": ["r²SCAN single point with electric field gradients, 2 runs (14 atoms, spin-polarised): 57 s (192 k-points) and 2.0 min (8×8×8 k-mesh) on 16 vCPUs (AMD EPYC).", "r²SCAN single point (14 atoms, 192 k-points, spin-polarised): 68 s on 16 vCPUs (AMD EPYC).", "Together these used 66 vCPU-minutes."]}}